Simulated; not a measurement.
{"formula": "Cs2LaPuO6", "space_group": "Fm-3m", "property": "orbital make-up of the electronic states", "method": {"name": "r²SCAN+U (U = 1 eV on Pu), with Löwdin's projections of the states", "program": "dft", "known_error": "We haven't tested it with a U on an f shell, and without a U another choice of orbitals often changes a share by 10 to 60% of itself, and typically moves a centre by 0.1 eV, or by 0.3 for an early metal's d and 0.7 for a metal's p."}, "notes": ["The DFT code projects the states on free atoms' orbitals, made orthogonal by Löwdin's method, and our own script averages over energy, so counts and shares are approximate.", "A shell's centre is the mean energy of the middle 80% of its filled states, over all its element's atoms, and its marks are the means around their 10% and 90% points. Its count includes its share of the bonds, so a formally empty shell has one too.", "What a shell has below the lowest energy that is counted, as in the 2s bands of N, O and F, is left out, so its count can be short.", "Energies are from the valence-band top, and states are counted down to −12 eV, or −17 for Cs 5p. A shell may have gaps between its marks, so its centre is a mean and needn't be a level. Weight in a distant band can pull a mark far out, and the centre too.", "The U lowers the filled states of the shell that it acts on and raises the empty ones, so these figures depend on its size.", "In reality the 5f states of Pu are much changed by spin–orbit coupling and by correlation, which are left out, so their figures are only a rough guide.", "The shares of the highest filled and the lowest empty state are means over any states that are degenerate with them. Those within 0.3 eV can differ, since a flatter band nearby can outweigh that state.", "The rest of the states lies in shells that aren't named, such as most elements' outer s, or in no orbital, as between the atoms. Most metals' empty p shells aren't projected on, so their neighbours' counts and shares take in part of that weight.", "The empty d shell of Cs isn't projected on, so the other atoms' shares take in part of that weight.", "The d shells of La and Pu are wide enough to take in part of the neighbours' states, so their weight in the filled states can be too high.", "The f shell of La is empty in the free atom, so its count is mixed in from other states, and its weight in the filled states depends much on the projection.", "These states are calculated without spin–orbit coupling, which would split Cs 5p.", "The remaining notes are on the crystal's structure and ground state.", "With spin–orbit coupling a gap in r²SCAN+U is usually too narrow, so it needn't be nearer the real one than the gap without.", "r²SCAN+U can choose the wrong magnetic order, or give one to a crystal that really has none."], "caution": "The crystal's structure or ground state is in some doubt; see the notes after the results.", "values": {"filled_shells": {"Cs 5p": {"electrons_per_atom": 5.9, "centre_eV": -6.24, "lower_mark_eV": -6.6, "upper_mark_eV": -4.4}, "La 5d": {"electrons_per_atom": 1.1, "centre_eV": -2.41, "lower_mark_eV": -5.6, "upper_mark_eV": -0.6}, "La 4f": {"electrons_per_atom": 0.2, "centre_eV": -1.35, "lower_mark_eV": -3.1, "upper_mark_eV": -0.3}, "Pu 6d": {"electrons_per_atom": 1.7, "centre_eV": -2.92, "lower_mark_eV": -6.1, "upper_mark_eV": -2.1}, "Pu 5f": {"electrons_per_atom": 4.7, "centre_eV": -1.74, "lower_mark_eV": -2.5, "upper_mark_eV": -1.0}, "O 2p": {"electrons_per_atom": 4.7, "centre_eV": -1.58, "lower_mark_eV": -3.1, "upper_mark_eV": -0.3}}, "shares_within_0.3_eV_of_the_valence_band_top_percent": {"O 2p": 88, "Pu 5f": 3, "La 4f": 1, "La 5d": 1, "the rest": 7}, "shares_within_0.3_eV_of_the_conduction_band_bottom_percent": {"Pu 5f": 76, "O 2p": 17, "La 5d": 3, "La 4f": 1, "the rest": 3}, "shares_of_the_highest_filled_state_percent": {"O 2p": 83, "Pu 5f": 6, "the rest": 11}, "shares_of_the_lowest_empty_state_percent": {"Pu 5f": 76, "O 2p": 15, "La 5d": 5, "the rest": 3}}, "structure": {"cell": {"a": 8.935}, "sites": [["Cs", "8c", 0.25, 0.25, 0.25], ["La", "4a", 0, 0, 0], ["Pu", "4b", 0.5, 0.5, 0.5], ["O", "24e", 0.2738, 0, 0]], "relaxed_in": "r²SCAN+U (U = 1 eV on Pu)", "starting_structure": "a calculated one from the Alexandria database"}, "ground_state": {"method": "r²SCAN+U", "program": "dft", "energy_above_hull_meV_per_atom": 30, "magnetic_order": "antiferromagnetic"}, "notes_on_the_results": {"notes": ["The highest energy at which Cs 5p holds most of the states is −5.90 eV, and the next band begins 2.20 eV above that.", "The remaining notes are on the crystal's structure and ground state.", "The ground state's moments on plutonium are the spins alone, without the orbital moments that spin–orbit coupling brings. The real moments on plutonium, and their order, may be quite different, or they may vanish.", "The electrons with a U may settle in several states, and this is the lowest that a search found in this cell."]}, "run_times": {"this_property": ["r²SCAN+U single point with density of states (20 atoms, 5×5×5 k-mesh, 11×11×11 k-mesh for the density of states, spin-polarised): 37 s on 16 vCPUs (AMD EPYC)."]}}